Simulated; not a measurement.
{"formula": "Rb2KYBr6", "space_group": "P2_1/c", "property": "orbital make-up of the electronic states", "method": {"name": "r²SCAN+rVV10, with Löwdin's projections of the states", "program": "our DFT code", "known_error": "In our tests on 61 crystals, our DFT code and VASP agreed within 0.05 eV on a centre and 1 point on a share nine times in ten, but another choice of orbitals often changes a share by 10 to 60% of itself, and typically moves a centre by 0.1 eV, or by 0.3 for an early metal's d and 0.7 for a metal's p."}, "notes": ["Our DFT code projects the states on free atoms' orbitals, made orthogonal by Löwdin's method, and our own script averages over energy, so counts and shares are approximate.", "A shell's centre is the mean energy of the middle 80% of its filled states, over all its element's atoms, and its marks are the means around their 10% and 90% points. Its count includes its share of the bonds, so a formally empty shell has one too.", "Energies are from the valence-band top, and states are counted down to −17 eV. A shell may have gaps between its marks, so its centre is a mean and needn't be a level. Weight in a distant band can pull a mark far out, and the centre too.", "The shares of the highest filled and the lowest empty state are means over any states that are degenerate with them. Those within 0.3 eV can differ, since a flatter band nearby can outweigh that state.", "The rest of the states lies in shells that aren't named, such as most elements' outer s, or in no orbital, as between the atoms. Most metals' empty p shells aren't projected on, so their neighbours' counts and shares take in part of that weight.", "The d shell of Y is wide enough to take in part of the neighbours' states, so its weight in the filled states can be too high.", "These states are calculated without spin–orbit coupling, which would split Br 4p and Rb 4p.", "The remaining notes are on the crystal's structure and ground state.", "The gap of a halide in r²SCAN+rVV10 is typically 25 to 35% too narrow, by our tests."], "structure": {"cell": {"a": 7.679, "b": 8.418, "c": 13.543, "beta": 123.5}, "sites": [["Rb", "4e", 0.2164, 0.0863, 0.7509], ["K", "2a", 0, 0, 0], ["Y", "2d", 0.5, 0, 0.5], ["Br", "4e", 0.1489, 0.1723, 0.45], ["Br", "4e", 0.2784, 0.7138, 0.443], ["Br", "4e", 0.3773, 0.0327, 0.2656]], "relaxed_in": "r²SCAN+rVV10", "starting_structure": "a calculated one from the Alexandria database"}, "values": {"filled_shells": {"Rb 4p": {"electrons_per_atom": 6.0, "centre_eV": -8.77, "lower_mark_eV": -8.8, "upper_mark_eV": -8.7}, "K 3p": {"electrons_per_atom": 6.0, "centre_eV": -11.49, "lower_mark_eV": -11.7, "upper_mark_eV": -11.5}, "Y 4d": {"electrons_per_atom": 1.7, "centre_eV": null, "lower_mark_eV": null, "upper_mark_eV": -1.0}, "Br 4p": {"electrons_per_atom": 5.6, "centre_eV": -0.79, "lower_mark_eV": -1.6, "upper_mark_eV": -0.1}}, "shares_within_0.3_eV_of_the_valence_band_top_percent": {"Br 4p": 99, "the rest": 1}, "shares_within_0.3_eV_of_the_conduction_band_bottom_percent": {"Y 4d": 81, "Br 4p": 10, "the rest": 9}, "shares_of_the_highest_filled_state_percent": {"Br 4p": 99, "the rest": 1}, "shares_of_the_lowest_empty_state_percent": {"Y 4d": 80, "Br 4p": 7, "the rest": 13}}, "ground_state": {"method": "r²SCAN+rVV10", "program": "our DFT code", "energy_above_hull_meV_per_atom": 9, "magnetic_order": "none"}, "notes_on_the_results": {"notes": ["Part of Y 4d lies far down, among the s bands, which pull its lower mark down to −12.6 eV, and can pull its centre too, which comes out at −2.40 eV, so neither is given as a value.", "The highest energy at which Rb 4p holds most of the states is −8.71 eV, and the next band begins 6.45 eV above that. The highest energy at which K 3p holds most of the states is −11.46 eV, and the next band begins 2.65 eV above that."]}, "run_times": {"this_property": ["Our DFT code, r²SCAN+rVV10 single point with density of states (20 atoms, 36 k-points, 280-point k-mesh for the density of states): 66 s on 16 vCPUs (AMD EPYC)."]}}